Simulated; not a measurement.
{"property": "how strain changes a point defect's energies", "host": "hcp Ti", "formula": "Ti", "defect": "Co on a site of Ti", "symbol": "Co_Ti", "method": "Plane-wave PAW DFT, in a supercell of 96 sites with 6×6×4 k-points, Methfessel–Paxton smearing of 0.2 eV and the defect's own symmetry, at 0 K and without vibrations, dispersion or spin–orbit coupling. It started on that site and was rattled and relaxed, and no other site was searched. PBEsol relaxed the atoms to 0.005 eV/Å without strain, and to 0.01 at each strain of the series. r²SCAN and RPBE each moved the atoms again, without strain. Each method has its own lattice and elastic constants, and its cutoff's middle is 390 eV in PBEsol, 570 eV in r²SCAN and 390 eV in RPBE. Each relaxed cell was searched for lower electronic states of that symmetry. A strained one starts from the unstrained structure and magnetic order, so another form may come lower under strain. Dipoles come from the stress less the perfect supercell's, averaged over the defect's own symmetry.", "known_error": "On about 4×4×4 k-points the main method (PBEsol, or RPBE in Fe, Co and Ni) missed 63 measured volumes of solutes and vacancies in elemental metals by just over 25% of their mean size on average, with every clear sign right, which narrowly fails a mark that was set beforehand. It was worst in iron and for both vacancies that were checked, whose contractions came out about twice the measured ones. No compound was checked. The series' departures from straight lines depend on the k-mesh, and are unsure.", "definitions": "Strain and stress are positive in tension. The conventional cell's a lies along x and its b in the plane of x and y, and tensors are listed as xx, yy, zz, yz, xz and xy. The elastic dipole is minus the formation energy's slope in the strain, with the atoms' chemical potentials fixed. The relaxation volume is that energy's slope in the pressure, where 1 Å³ is 6.24 meV/GPa. It's the crystal's change of volume at a fixed number of sites. An atom's listed neighbours are only its nearest, and may leave out bonds that are over about a tenth longer. Under biaxial strain the crystal is a film on the named plane with a free face, and under uniaxial stress a bar along the named direction with free sides, both by linear elasticity.", "notes": ["In this host the slopes under biaxial strain or uniaxial stress may depend on the k-mesh. In three of eight repeats on a finer k-mesh in non-cubic metals, a single defect's slope under biaxial strain or uniaxial stress moved by 12 to 17%, while its volume held.", "At a biaxial strain of +2% in PBEsol, the defect may have changed its form, as an atom moved 0.31 Å."], "host_crystal": {"space_group": "P6_3/mmc", "a_b_c_Å": {"PBEsol": [2.901, 2.901, 4.589], "r²SCAN": [2.936, 2.936, 4.637], "RPBE": [2.967, 2.967, 4.695]}, "volume_per_atom_Å3": {"PBEsol": 16.72, "r²SCAN": 17.3, "RPBE": 17.89}, "bulk_modulus_GPa": {"PBEsol": 120, "r²SCAN": 118, "RPBE": 106}, "elastic_constants_in_PBEsol_GPa": {"C11": 178, "C12": 95, "C13": 82, "C33": 201, "C44": 41, "C66": 41}}, "structure_in_PBEsol": {"point_group_within_0.04_Å": "3m", "in_words": "One Co has 3 Ti at 2.52 Å and 6 Ti at 2.89 Å, and lies 0.32 Å from a site of Ti, which in the perfect crystal has 12 neighbours at a mean 2.87 Å.", "nearest_atoms_Å": ["Co 0.00 0.00 0.00", "Ti 1.40 -0.81 1.93", "Ti 0.00 1.61 1.93", "Ti -1.40 -0.81 1.93", "Ti -1.48 2.46 -0.32", "Ti -2.87 0.05 -0.32", "Ti 1.39 -2.51 -0.32", "Ti 2.87 0.05 -0.32", "Ti -1.39 -2.51 -0.32", "Ti 1.48 2.46 -0.32"]}, "change_in_the_cell's_moment_μB": {"PBEsol": 0.0, "r²SCAN": 2.0, "RPBE": 0.8}, "guest's_moment_μB": {"PBEsol": 0.0, "r²SCAN": 1.6, "RPBE": 0.7}, "elastic_dipole_eV": {"PBEsol": [-5.5, -5.5, -7.3, 0.0, 0.0, 0.0], "r²SCAN": [-5.0, -5.0, -5.4, 0.0, 0.0, 0.0], "RPBE": [-4.8, -4.8, -6.0, 0.0, 0.0, 0.0]}, "relaxation_volume_Å3": {"PBEsol": -8.1, "r²SCAN": -7.0, "RPBE": -7.9}, "slopes_of_the_formation_energy": {"meV_per_%_of_biaxial_strain": {"(0 0 1)": {"PBEsol": 50, "r²SCAN": 59, "RPBE": 51}}, "meV_per_%_of_strain_under_uniaxial_stress": {"[1 0 0]": {"PBEsol": 14, "r²SCAN": 18, "RPBE": 16}}}, "agreement_of_the_methods": "Each of the defect's volumes and slopes has 3 methods. Of the 3 that aren't close to zero, they agree on every sign, and their range is a median 14% of the largest size.", "series_in_PBEsol": {"hydrostatic_pressure": {"volume_change_%": [-1.5, 0.0, 1.5], "pressure_GPa": [1.85, 0.0, -1.74], "defect": {"change_in_formation_energy_meV": [-93, 0, 88], "mean_distance_from_Co_to_its_3_nearest_Ti_Å": [2.531, 2.518, 2.505]}}, "biaxial_strain_on_(0 0 1)": {"strain_%": [-2.0, -1.0, 0.0, 1.0, 2.0], "stress_GPa": [-4.26, -2.1, 0.0, 2.02, 3.93], "volume_change_per_unit_strain": 1.18, "defect": {"change_in_formation_energy_meV": [-132, -59, 0, 39, 47], "mean_distance_from_Co_to_its_3_nearest_Ti_Å": [2.528, 2.522, 2.518, 2.532, 2.667]}}, "uniaxial_stress_along_[1 0 0]": {"strain_%": [-1.0, 0.0, 1.0], "stress_GPa": [-1.24, 0.0, 1.11], "volume_change_per_unit_strain": 0.34, "defect": {"change_in_formation_energy_meV": [-21, 0, 7], "mean_distance_from_Co_to_its_3_nearest_Ti_Å": [2.538, 2.518, 2.546]}}}, "run_times": ["PBEsol relaxation, in the DFT code (96 atoms): 297 s on 32 vCPUs (AMD EPYC).", "PBEsol relaxation and search for lower states of the perfect supercell, in the DFT code (96 atoms): 93 s on 32 vCPUs (AMD EPYC).", "PBEsol relaxation and search for lower states, in the DFT code (96 atoms): 989 s on 32 vCPUs (AMD EPYC).", "PBEsol relaxations and searches for lower states under strain of the perfect supercell, in the DFT code, 3 runs (96 atoms): 123 to 207 s each on 32 vCPUs (AMD EPYC).", "PBEsol relaxations and searches for lower states under strain, in the DFT code, 3 runs (96 atoms): 1,490 to 3,372 s each on 32 vCPUs (AMD EPYC, Intel Xeon).", "PBEsol relaxations and searches for lower states under strain, in the DFT code, in which at least one calculation stopped for want of memory, 2 runs (96 atoms): 581 to 976 s each on 32 vCPUs (AMD EPYC).", "r²SCAN relaxation and search for lower states of the perfect supercell, in the DFT code (96 atoms): 184 s on 32 vCPUs (Intel Xeon).", "r²SCAN relaxation and search for lower states, in the DFT code (96 atoms): 949 s on 32 vCPUs (Intel Xeon).", "RPBE relaxation and search for lower states of the perfect supercell, in the DFT code (96 atoms): 54 s on 32 vCPUs (AMD EPYC).", "RPBE relaxation and search for lower states, in the DFT code (96 atoms): 374 s on 32 vCPUs (AMD EPYC)."]}